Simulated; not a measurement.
{"formula": "LaFeWO6", "space_group": "Pc", "property": "magnetic ground state among collinear orders", "method": {"name": "r²SCAN+U (U = 2.5 eV on Fe and 3 eV on W)", "program": "dft", "known_error": "On oxides and halides with a U in our tests, it told rightly whether a magnet has a net moment or is an antiferromagnet in 158 of 184, missed measured ordered moments by 0.3 μB on average, and gave an order to 10 of 11 that really have none. Its competing phases and elements may have used any of our builds. Put on one zero, their energies agreed within 0.13 meV per atom in nine of ten, but about one magnetic run in fifty ended in another state."}, "notes": ["The moments are spins alone, and a site's is that within a sphere whose radius is about 0.4 of its atom's shortest bond.", "A label such as O1 counts that element's sites, in the structure's order.", "The values with spin–orbit coupling rest on a further run, with no atom moved and the spins started along c. All the others leave it out.", "In our tests on oxides, the gap in r²SCAN with a U missed measured ones by 0.5 eV on average, and was about as often too wide as too narrow."], "caution": "Some of these results are doubtful; see the notes after them.", "values": {"magnetic_order": "antiferromagnetic", "kind_of_order_is_decided_in_this_method": true, "net_moment_μB_per_formula_unit": 0.0, "site_moments_μB": {"Fe": [4.0, -4.0], "O1": [0.08, -0.08], "O2": [0.08, -0.08], "O3": [0.09, -0.09], "O4": [0.08, -0.08], "O5": [0.07, -0.07], "O6": [0.07, -0.07]}, "with_spin_orbit": {"sizes_of_spin_moments_μB": {"Fe": 4.0}}, "without_it_on_the_same_k_points": {"sizes_of_spin_moments_μB": {"Fe": 4.0}}, "list_of_orders": [{"order": "the ground state's order (spins opposed in 1/3 of the Fe–Fe pairs at 5.47 Å and 2/3 at 5.50 Å)", "energy_meV_per_magnetic_atom": -29}, {"order": "spins opposed in 2/3 of the Fe–Fe pairs at 5.47 Å and 1/3 at 5.50 Å", "energy_meV_per_magnetic_atom": -29}, {"order": "spins opposed in none of the Fe–Fe pairs at 5.47 Å and all at 5.50 Å", "energy_meV_per_magnetic_atom": -21}, {"order": "spins opposed in 2/3 of the Fe–Fe pairs at 5.47 Å and 2/3 at 5.50 Å", "energy_meV_per_magnetic_atom": -17.7}, {"order": "parallel spins", "energy_meV_per_magnetic_atom": 0}]}, "structure": {"cell": {"a": 5.471, "b": 5.506, "c": 9.476, "beta": 125.25}, "sites": [["La", "2a", 0, 0.2226, 0], ["Fe", "2a", 0.2465, 0.2531, 0.7495], ["W", "2a", 0.7444, 0.2577, 0.25], ["O", "2a", 0.0251, 0.0243, 0.2733], ["O", "2a", 0.4365, 0.4691, 0.2135], ["O", "2a", 0.4831, 0.0071, 0.7191], ["O", "2a", 0.5638, 0.2574, 0.0038], ["O", "2a", 0.9342, 0.2438, 0.4911], ["O", "2a", 0.9882, 0.4756, 0.7796]], "relaxed_in": "r²SCAN+U (U = 2.5 eV on Fe and 3 eV on W)", "starting_structure": "a calculated one from the Alexandria database"}, "ground_state": {"method": "r²SCAN+U", "program": "dft", "energy_above_hull_meV_per_atom": 116}, "notes_on_the_results": {"notes": ["By their coarse meshes of k-points, the list's energies can be several meV off.", "Spins are opposed in 1/3 of the Fe–Fe pairs at 5.47 Å and in 2/3 at 5.50 Å. The spins form alternating (011) layers, 4.5 Å apart.", "This is the lowest state found from 13 collinear starts. The list's distances and energies, per Fe, are from rougher runs with fewer k-points, on the structure relaxed from parallel spins. With the full k-points, and relaxed only where that promised a gain, this state lies 29 meV per Fe below parallel spins. Relaxing this order promised next to no gain, so its structure is the one to which the parallel start relaxed. The list leaves out further states, from −23 up."]}}